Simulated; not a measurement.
{"formula": "Zr3FeN", "space_group": "Cmcm", "property": "magnetic ground state among collinear orders", "method": {"name": "r²SCAN", "program": "dft", "known_error": "On metals of V to Ni other than oxides and halides in our tests, it told rightly whether a magnet has a net moment or is an antiferromagnet in 82 of 96, made strong magnets' net moments 14% too large on average, and gave moments to 13 of 22 that have no magnetic order. Its competing phases and elements may have used any of our builds. Put on one zero, their energies agreed within 0.13 meV per atom in nine of ten, but about one magnetic run in fifty ended in another state."}, "notes": ["The moments are spins alone, and a site's is that within a sphere whose radius is about 0.4 of its atom's shortest bond.", "A label such as Zr1 counts that element's sites, in the structure's order.", "Plain r²SCAN's moments in the antiferromagnetic metals that we tested were about right where the measured ones are large, but 1 to 2 μB too high where those are about 2 μB or less. Plain r²SCAN also gives moments, small or large, to many metals that have no magnetic order."], "caution": "Some of these results are doubtful; see the notes after them.", "values": {"magnetic_order": "antiferromagnetic", "kind_of_order_is_decided_in_this_method": true, "net_moment_μB_per_formula_unit": 0.0, "site_moments_μB": {"Zr1": [0.13, -0.13], "Zr2": [0.07, -0.07], "Fe": [2.08, -2.08]}, "list_of_orders": [{"order": "the ground state's order (spins opposed in none of the Fe–Fe pairs at 3.32 Å, all at 4.67 Å and none at 5.87 Å)", "energy_meV_per_magnetic_atom": -65}, {"order": "spins opposed in none of the Fe–Fe pairs at 3.32 Å, all at 4.67 Å and all at 5.87 Å", "energy_meV_per_magnetic_atom": -57}, {"order": "spins opposed in none of the Fe–Fe pairs at 3.32 Å, half at 4.67 Å and all at 5.87 Å", "energy_meV_per_magnetic_atom": -48}, {"order": "spins opposed in none of the Fe–Fe pairs at 3.32 Å, half at 4.67 Å and none at 5.87 Å", "energy_meV_per_magnetic_atom": -42}, {"order": "spins opposed in all of the Fe–Fe pairs at 3.32 Å, half at 4.67 Å and half at 5.87 Å", "energy_meV_per_magnetic_atom": -27}, {"order": "parallel spins", "energy_meV_per_magnetic_atom": 0}]}, "structure": {"cell": {"a": 3.324, "b": 11.35, "c": 8.693}, "sites": [["Zr", "4c", 0, 0.0616, 0.25], ["Zr", "8f", 0, 0.3678, 0.0606], ["Fe", "4c", 0, 0.7427, 0.25], ["N", "4a", 0, 0, 0]], "relaxed_in": "r²SCAN", "starting_structure": "a calculated one, made by putting other elements into a structure from the Materials Project or the Crystallography Open Database and relaxing it with the learned potential PET-OMat"}, "ground_state": {"method": "r²SCAN", "program": "dft", "energy_above_hull_meV_per_atom": 47}, "notes_on_the_results": {"notes": ["By their coarse meshes of k-points, the list's energies can be several meV off.", "Spins are parallel out to 3.32 Å, and opposed in all of the Fe–Fe pairs at 4.66 Å and in none at 5.91 Å. The spins form alternating (001) layers, 4.3 Å apart.", "This is the lowest state found from 18 collinear starts. The list's distances and energies, per Fe, are from rougher runs with fewer k-points, on the structure relaxed from parallel spins. With the two compared states relaxed and with the full k-points, this state lies 72 meV per Fe below parallel spins. The list leaves out further states, from −27 up."]}}